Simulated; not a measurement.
{"formula": "KCl", "space_group": "Pm-3m", "property": "band gap", "method": {"name": "HSE06, without phonons or spin–orbit coupling, but for the values that name the coupling", "program": "dft"}, "notes": ["The remaining notes are on the crystal's structure and ground state.", "A real form can lie above another if it is made at high pressure or temperature. DFT can also misrank two forms, as r²SCAN puts rutile above anatase, and hcp Co above bcc."], "structure": {"cell": {"a": 3.733}, "sites": [["K", "1a", 0, 0, 0], ["Cl", "1b", 0.5, 0.5, 0.5]], "relaxed_in": "r²SCAN+rVV10", "starting_structure": "a calculated one from the Materials Project"}, "values": {"band_gap_eV": 6.52, "gap_type": "indirect", "valence_top_at": "M", "conduction_bottom_at": "Γ", "least_direct_gap_eV": 6.75, "least_direct_gap_at": "Γ", "band_gap_with_spin_orbit_eV": 6.51}, "measured": ["Measured on KCl (Fm-3m): band gap 8.7 eV (single crystal, direct).", "Measured on KCl (rock-salt, Fm-3m): band gap 8.5 eV (approximate).", "Measured on KCl (Fm-3m): band gap 8.69 eV.", "Measured on KCl (Fm-3m): band gap 8.2 eV.", "Measured on KCl (NaCl structure, Fm-3m): band gap 8.5 eV (approximate value)."], "ground_state": {"method": "r²SCAN+rVV10", "program": "dft", "energy_above_hull_meV_per_atom": 30, "band_gap_eV": 5.87, "magnetic_order": "none"}, "notes_on_the_results": {"notes": ["The gap with spin–orbit coupling is HSE06's, less the 0.01 eV that the coupling takes from the gap in r²SCAN on this structure.", "The remaining notes are on the crystal's structure and ground state.", "The crystal lies 30 meV per atom above another structure of this formula, a measured one (COD 9003112) in space group Fm-3m."], "on_the_method": {"known_error": "In our tests on 19 halides to which it gave over 6 eV, HSE06 was 2 eV narrower than the measured gap on average."}}, "run_times": {"this_property": ["HSE06 single point with band energies (2 atoms, 5×5×5 k-mesh, bands at 2 k-points): 5 s on 16 vCPUs (AMD EPYC).", "r²SCAN single point, 2 runs (2 atoms): 4 s (256 k-points) and 4 s (686 k-points) on 4 vCPUs (AMD EPYC).", "r²SCAN single point with band energies, 3 runs (2 atoms, 256 k-points): from 4 s (bands at 12 k-points) to 6 s (bands at 73 k-points) on 4 vCPUs (AMD EPYC), summing to 15 s.", "r²SCAN+SOC single point with band energies (2 atoms, 256 k-points, with a search for the band edges over many further k-points): 6 s on 4 vCPUs (AMD EPYC).", "Together these used 3.3 vCPU-minutes.", "Of these, the runs added for a study of the band edges with spin–orbit coupling (methods run: r²SCAN, r²SCAN+SOC) used 1.9 vCPU-minutes.", "A calculation may also rest on runs that weren't added for it."]}}